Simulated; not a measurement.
{"formula": "CsBC3ClF9", "space_group": "P2_13", "property": "spin–orbit splittings at the band edges", "method": {"name": "r²SCAN with spin–orbit coupling", "program": "dft", "known_error": "In our tests on 11 semiconductors with no atom heavier than tellurium, r²SCAN's split-off energies were typically 5% under the measured ones (in Carrier and Wei, arXiv:cond-mat/0403409), while its gaps are usually too narrow, and its spin splittings have had only one test against measurement (Sakano et al., arXiv:1205.3005)."}, "notes": ["The bands, and so the gap, were made self-consistent with spin–orbit coupling, with no atom moved.", "The remaining notes are on the crystal's structure and ground state.", "The gap of a halide in r²SCAN is typically 25 to 35% too narrow, by our tests."], "values": {"r²SCAN_gap_without_the_coupling_eV": 7.39, "r²SCAN_gap_with_the_coupling_eV": 7.36, "valence_top_at": "R", "conduction_bottom_at": "Γ", "valence_spin_splitting_meV": 0, "valence_spin_splitting_coefficient_α_eV_Å": "under 0.05", "conduction_spin_splitting_meV": 0, "conduction_spin_splitting_coefficient_α_eV_Å": "under 0.05"}, "structure": {"cell": {"a": 9.706}, "sites": [["Cs", "4a", 0.0551, 0.0551, 0.0551], ["B", "4a", 0.508, 0.508, 0.508], ["C", "12b", 0.0097, 0.9289, 0.6473], ["Cl", "4a", 0.6198, 0.6198, 0.6198], ["F", "12b", 0.0131, 0.7418, 0.9497], ["F", "12b", 0.0582, 0.3065, 0.8432], ["F", "12b", 0.0961, 0.1969, 0.3614]], "relaxed_in": "r²SCAN", "starting_structure": "a measured one from the Crystallography Open Database"}, "ground_state": {"method": "r²SCAN", "program": "dft", "energy_above_hull_meV_per_atom": 345, "magnetic_order": "none"}, "notes_on_the_results": {"notes": ["Without the coupling, neither edge is a threefold level that lies clear of the other bands, so no split-off energy is given.", "Spins at the valence edge: the band's two branches lie within 1 meV of each other. Near R they have no splitting that is linear in k, or one with a coefficient under 0.05 eV Å.", "Spins at the conduction edge: the band's two branches lie within 1 meV of each other. Near Γ they have no splitting that is linear in k, or one with a coefficient under 0.05 eV Å. The fit gives about 0.009, which is too small to be resolved here."]}, "run_times": {"this_property": ["r²SCAN+SOC single point with band energies (60 atoms, 3×3×3 k-mesh, with a search for the band edges over many further k-points): 4.3 min on 16 vCPUs (AMD EPYC)."]}}